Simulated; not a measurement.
{"formula": "Zn2SnO4", "space_group": "P4_122", "property": "a dopant's or impurity's charge states, levels and formation energy", "of": {"defect": "Pb on Zn's site", "site": ["Zn", "4c", 0.2538, 0.2538, 0.375]}, "series": ["Guests on Zn's site in Zn2SnO4 (P4_122)", "Pb on Zn's site in different crystals"], "results": {"r²SCAN": {"method": {"name": "r²SCAN supercell at one k-point, searched from several starting structures in PBEsol, corrected for its size, and set against HSE06's band edges, with the energies of the states that are stable or nearly so from a larger supercell of 280 atoms", "program": "VASP 6.6.1 for the supercells and the alignment of the band edges, and our DFT code for the host's permittivities, gap in HSE06 and competing phases, with our own scripts for the search, the relaxations and the size correction", "known_error": "As it's run here, against 16 measured levels of s and p elements on a site (12 in Si or Ge), this method was 0.09 eV off on average, or 7% of the gap (34% at worst), where guessing mid-gap is 31% off. That passed our mark. It gave no value for 2 more. The tests of the method as it's run here weren't blind: the calculation, and our rules for which values count, were refined after results on those cases had been seen, though nothing was fitted to them. Formation energies were checked only for 8 interstitial 3d metals in Si, and were 0.43 eV (16%) from measured ones on average, and mostly too low.", "formation_energies": "They are VASP's, all lowered by 0.09 eV, which is our DFT code's difference from it on single points at a charge of +1, each with its own elements. That is because VASP's PAW files here are lighter."}, "values": {"host_band_gap_in_HSE06_eV": 3.27, "stable_charges": [2, 1, 0], "further_charges_may_be_stable": true, "transition_levels": [{"charges": "+2/+1", "above_valence_band_eV": 1.5, "below_conduction_band_eV": 1.77}, {"charges": "+1/0", "above_valence_band_eV": 1.94, "below_conduction_band_eV": 1.33}], "formation_energy_with_fermi_level_at_valence_band_top_eV": {"+2": -2.25, "+1": -0.75, "0": 1.2}, "formation_energy_with_fermi_level_in_mid_gap_eV": 0.89, "growth_for_these_energies": {"favours_the_defect": "most", "chemical_potentials_from_elements_at_0_K_eV": {"Pb": -1.48, "Zn": -2.18}, "in_equilibrium_with": ["the phases into which the crystal would decompose, in its place", "solid Pb₂SnO₄ from the Materials Project", "solid ZnO from the Materials Project", "solid SnO₂ from the Materials Project"]}, "unpaired_electrons": {"+2": 0, "+1": 1, "0": 0}, "capture_of_a_carrier": {"charge_before": 2, "captures": "electron", "zero_phonon_line_eV": 1.77, "relaxation_energy_eV": 0.79, "mean_phonon_energy_meV": 68, "huang_rhys_factor": 11.6, "classical_barrier_to_nonradiative_capture_eV": 0.31, "emission_peak_if_radiative_eV": 0.98, "emission_width_at_300_K_eV": 0.59}}, "bader_charges": {"method": "Bader's partition of r²SCAN's density in our DFT code, on VASP's structures and spins, in units of e. They are usually much smaller than formal charges.", "by_the_cell's_charge": {"+2": {"guest": 2.05, "atom_that_it_replaces": 1.35, "nearest_neighbours": [{"element": "O", "count": 4, "mean_charge": -1.2, "in_the_perfect_crystal": -1.31}]}, "+1": {"guest": 1.7, "atom_that_it_replaces": 1.35, "nearest_neighbours": [{"element": "O", "count": 4, "mean_charge": -1.24, "in_the_perfect_crystal": -1.31}]}, "0": {"guest": 1.43, "atom_that_it_replaces": 1.35, "nearest_neighbours": [{"element": "O", "count": 4, "mean_charge": -1.3, "in_the_perfect_crystal": -1.31}]}}}, "second_code": {"method": "Our DFT code repeated the stable states in r²SCAN as single points on VASP's structures and spins, with its own PAW files and its own energies of the elements. It then searched each for a lower electronic state, with the spin free and the atoms held. The structures, the band edges, any change in a larger supercell and any hydrogen-like estimate are taken from the first calculation, so those aren't checked.", "levels_above_valence_band": {"(+2/+1)": {"VASP_eV": 1.5, "dft_eV": 1.55, "difference_as_percent_of_the_gap": 1.5}, "(+1/0)": {"VASP_eV": 1.94, "dft_eV": 1.96, "difference_as_percent_of_the_gap": 0.6}}, "formation_energy_from_the_elements_in_mid_gap": {"VASP_eV": 1.68, "dft_eV": 1.59, "difference_as_percent": -5.1}, "search_by_charge": {"+2": "It found no state more than 0.05 eV lower.", "+1": "It found no state more than 0.05 eV lower.", "0": "It found no state more than 0.05 eV lower."}}, "g0w0": {"method": "Our DFT code ran G₀W₀ from r²SCAN, without spin–orbit coupling, on the host's own cell, with a k-mesh of 3×3×2, and on the defect's closed shells, with the supercell's 112 sites and one k-point. A closed shell's quasiparticle gives the level with the atoms held, and our own code corrects that for the cell's size, taking its charge as a point. VASP's energy of the relaxation that follows is added where an electron leaves, and subtracted where one arrives. A level that takes several electrons at once is the mean of its steps. These levels weren't converged in the cell's size or checked against measurements, and a d or f level can depend strongly on the functional from which G₀W₀ starts.", "host's_gap_eV": 3.85, "levels": {"(+2/+1)": {"r²SCAN's_level_as_percent_of_HSE06's_gap": 46, "G₀W₀'s_level_above_its_valence_band_eV": 1.71, "as_percent_of_its_gap": 45, "steps": [{"from_charge": 2, "to_charge": 1, "G₀W₀'s_level_with_the_atoms_held_eV": 2.53, "r²SCAN's_relaxation_energy_eV": 0.79, "change_in_a_larger_supercell_eV": -0.03}]}, "(+1/0)": {"r²SCAN's_level_as_percent_of_HSE06's_gap": 59, "G₀W₀'s_level_above_its_valence_band_eV": 2.11, "as_percent_of_its_gap": 55, "steps": [{"from_charge": 0, "to_charge": 1, "G₀W₀'s_level_with_the_atoms_held_eV": 1.51, "r²SCAN's_relaxation_energy_eV": 0.68, "change_in_a_larger_supercell_eV": -0.09}]}}}}, "HSE06": {"method": {"name": "HSE06 supercell at one k-point, with the atoms relaxed from where r²SCAN left them after a search in PBEsol, and corrected for its size, with r²SCAN's changes of energy in a larger supercell of 280 atoms", "program": "Our DFT code, after the semilocal runs in VASP 6.6.1, with our own scripts for the search, the relaxations and the size correction", "known_error": "As it's run here, against 18 measured levels of s and p elements on a site (13 in Si or Ge), this method was 0.08 eV off on average, or 9% of the gap (36% at worst), and mostly too high, where guessing mid-gap is 32% off. That passed our mark. The tests of the method as it's run here weren't blind: the calculation, and our rules for which values count, were refined after results on those cases had been seen, though nothing was fitted to them."}, "values": {"host_band_gap_eV": 3.31, "stable_charges": [2, 1, 0], "further_charges_may_be_stable": true, "transition_levels": [{"charges": "+2/+1", "above_valence_band_eV": 1.59, "below_conduction_band_eV": 1.72}, {"charges": "+1/0", "above_valence_band_eV": 1.9, "below_conduction_band_eV": 1.41}], "capture_of_a_carrier": {"charge_before": 2, "captures": "electron", "zero_phonon_line_eV": 1.72, "relaxation_energy_eV": 0.91, "mean_phonon_energy_meV": 71, "huang_rhys_factor": 12.9, "classical_barrier_to_nonradiative_capture_eV": 0.18, "emission_peak_if_radiative_eV": 0.81, "emission_width_at_300_K_eV": 0.64}}}, "DD-RSH-CAM": {"method": {"name": "DD-RSH-CAM supercell at one k-point, with the atoms relaxed from where r²SCAN left them after a search in PBEsol, and corrected for its size, with r²SCAN's changes of energy in a larger supercell of 280 atoms", "program": "Our DFT code, after the semilocal runs in VASP 6.6.1, with our own scripts for the search, the relaxations and the size correction", "known_error": "As it's run here, against 16 measured levels of s and p elements on a site (13 in Si or Ge), this method was 0.10 eV off on average, or 10% of the gap (42% at worst), and mostly too high, where guessing mid-gap is 31% off. That passed our mark. It gave no value for 2 more. The tests of the method as it's run here weren't blind: the calculation, and our rules for which values count, were refined after results on those cases had been seen, though nothing was fitted to them."}, "values": {"host_band_gap_eV": 4.78, "stable_charges": [2, 1, 0], "further_charges_may_be_stable": true, "transition_levels": [{"charges": "+2/+1", "above_valence_band_eV": 2.67, "below_conduction_band_eV": 2.11}, {"charges": "+1/0", "above_valence_band_eV": 2.96, "below_conduction_band_eV": 1.82}], "capture_of_a_carrier": {"charge_before": 1, "captures": "hole", "zero_phonon_line_eV": 2.67, "relaxation_energy_eV": 1.11, "mean_phonon_energy_meV": 71, "huang_rhys_factor": 15.6, "classical_barrier_to_nonradiative_capture_eV": 0.55, "emission_peak_if_radiative_eV": 1.56, "emission_width_at_300_K_eV": 0.71}}}}, "agreement": "The functionals r²SCAN, HSE06 and DD-RSH-CAM agree that this defect can turn positive (a donor level), and that it is stable at a charge of +2, +1 and 0. A level counts here however deep it is, and needn't dope the crystal. Further charges may be stable in each. Of the levels that can be compared, (+2/+1) differs most: r²SCAN, HSE06 and DD-RSH-CAM put it 46%, 48% and 56% of the way up their gaps, and differ by 10% of the gap. These results aren't independent: the hybrids start from r²SCAN's structures and spins, or from each other's, and try no other charge, and r²SCAN takes HSE06's band edges.", "formation_energy_from_the_elements_in_mid_gap": {"about": "The guest comes from its element at 0 K, and any atom that it replaces returns to its own, so no compound limits their chemical potentials. The Fermi level is in the middle of HSE06's gap, and each method has its own lowest charge there. The elements have r²SCAN's structures and magnetic orders in each method, but for weak moments and moves worth under 0.05 eV, and any change that r²SCAN found in a larger supercell is added in each. Unless it's noted otherwise, the r²SCAN and rev-vdW-DF2 values are VASP's, shifted by our DFT code's difference from it on single points in r²SCAN. The HSE06 value comes from the same code and supercells as its levels, with no dispersion forces. The rev-vdW-DF2 value comes from single points in VASP on r²SCAN's structures and spins, at each charge within 0.5 eV of the lowest in r²SCAN. HSE06's and rev-vdW-DF2's formation energies haven't been checked against measurements.", "r²SCAN": {"program": "VASP, shifted towards our DFT code", "charge": 1, "energy_eV": 1.59}, "HSE06": {"program": "our DFT code", "charge": 1, "energy_eV": 2.0, "by_charge_with_fermi_level_at_valence_band_top_eV": {"+2": -1.24, "+1": 0.35, "0": 2.25}}, "rev-vdW-DF2": {"program": "VASP, shifted towards our DFT code", "charge": 1, "energy_eV": 1.6}, "agreement": {"on_the_sign": "they agree", "spread_eV": 0.41, "spread_as_percent_of_the_mean_size": 24}}, "explaining_quantities": {"about": "These are for the first supercell, and the charges that came out stable, except those whose energy is only an estimate. Each functional relaxes from the last one's structure, and stops once it's predicted to gain under 8 meV more (16 in r²SCAN, after its first step), so distances may be a few hundredths of an Å off its own minimum, or still the last one's. One k-point can split bonds that should be equal, by as much as 6% for a soft centre in a narrow gap, and so a splitting of that size doesn't show a real distortion. A guest's move off its site may be false too. Orbitals are Kohn–Sham ones at the supercell's one k-point, which misses the band edges, and count from that functional's own valence-band top with no correction for the cell's charge, so they aren't transition levels. The nearest atoms needn't all be bonded.", "host_band_edges_on_r²SCAN's_structure_with_the_mean_potentials_aligned": {"r²SCAN": {"valence_band_top_eV": 0.0, "conduction_band_bottom_eV": 2.01}, "HSE06": {"valence_band_top_eV": -0.96, "conduction_band_bottom_eV": 2.31}}, "host_static_permittivity_in_r²SCAN_principal_values": [10.9, 10.9, 10.9], "r²SCAN": {"moments_and_shares": "within VASP's atomic spheres", "nearest_atoms_of_the_replaced_atom_Å": {"O": [1.97, 1.97, 2.01, 2.02]}, "by_charge": {"+2": {"nearest_atoms_Å": {"O": [2.06, 2.06, 2.08, 2.09]}, "guest_off_its_site_Å": 0.02, "largest_move_of_a_host_atom_Å": 0.12, "the_cell's_moment_μB": 0, "highest_filled_orbital": {"eV": -0.1, "percent_on_the_guest": 0}, "lowest_empty_orbital": {"eV": 1.26, "percent_on_the_guest": 26}}, "+1": {"nearest_atoms_Å": {"O": [2.15, 2.15, 2.18, 2.19]}, "guest_off_its_site_Å": 0.03, "largest_move_of_a_host_atom_Å": 0.2, "the_cell's_moment_μB": 1, "moment_on_the_guest_μB": 0.19, "highest_filled_orbital": {"eV": 0.78, "percent_on_the_guest": 25}, "lowest_empty_orbital": {"eV": 1.39, "percent_on_the_guest": 25}}, "0": {"nearest_atoms_Å": {"O": [2.24, 2.25, 2.29, 2.29]}, "guest_off_its_site_Å": 0.03, "largest_move_of_a_host_atom_Å": 0.3, "the_cell's_moment_μB": 0, "highest_filled_orbital": {"eV": 1.03, "percent_on_the_guest": 23}, "lowest_empty_orbital": {"eV": 2.88, "percent_on_the_guest": 2}}}}, "HSE06": {"moments_and_shares": "Hirshfeld's and Voronoi's, in our DFT code", "nearest_atoms_of_the_replaced_atom_Å": {"O": [1.98, 1.98, 2.02, 2.02]}, "by_charge": {"+2": {"nearest_atoms_Å": {"O": [2.03, 2.03, 2.06, 2.06]}, "guest_off_its_site_Å": 0.02, "largest_move_of_a_host_atom_Å": 0.12, "the_cell's_moment_μB": 0, "highest_filled_orbital": {"eV": -0.09, "percent_on_the_guest": 0}, "lowest_empty_orbital": {"eV": 2.69, "percent_on_the_guest": 27}}, "+1": {"nearest_atoms_Å": {"O": [2.14, 2.14, 2.17, 2.17]}, "guest_off_its_site_Å": 0.02, "largest_move_of_a_host_atom_Å": 0.18, "the_cell's_moment_μB": 1, "moment_on_the_guest_μB": 0.27, "highest_filled_orbital": {"eV": 1.39, "percent_on_the_guest": 28}, "lowest_empty_orbital": {"eV": 2.73, "percent_on_the_guest": 26}}, "0": {"nearest_atoms_Å": {"O": [2.24, 2.25, 2.28, 2.28]}, "guest_off_its_site_Å": 0.03, "largest_move_of_a_host_atom_Å": 0.29, "the_cell's_moment_μB": 0, "highest_filled_orbital": {"eV": 1.6, "percent_on_the_guest": 26}, "lowest_empty_orbital": {"eV": 4.18, "percent_on_the_guest": 1}}}}, "DD-RSH-CAM": {"moments_and_shares": "Hirshfeld's and Voronoi's, in our DFT code", "nearest_atoms_of_the_replaced_atom_Å": {"O": [1.99, 1.99, 2.03, 2.03]}, "by_charge": {"+2": {"nearest_atoms_Å": {"O": [2.02, 2.02, 2.05, 2.05]}, "guest_off_its_site_Å": 0.02, "largest_move_of_a_host_atom_Å": 0.11, "the_cell's_moment_μB": 0, "highest_filled_orbital": {"eV": -0.08, "percent_on_the_guest": 0}, "lowest_empty_orbital": {"eV": 4.3, "percent_on_the_guest": 26}}, "+1": {"nearest_atoms_Å": {"O": [2.14, 2.14, 2.18, 2.18]}, "guest_off_its_site_Å": 0.04, "largest_move_of_a_host_atom_Å": 0.17, "the_cell's_moment_μB": 1, "moment_on_the_guest_μB": 0.26, "highest_filled_orbital": {"eV": 1.81, "percent_on_the_guest": 32}, "lowest_empty_orbital": {"eV": 4.28, "percent_on_the_guest": 26}}, "0": {"nearest_atoms_Å": {"O": [2.24, 2.25, 2.28, 2.29]}, "guest_off_its_site_Å": 0.04, "largest_move_of_a_host_atom_Å": 0.28, "the_cell's_moment_μB": 0, "highest_filled_orbital": {"eV": 2.08, "percent_on_the_guest": 29}, "lowest_empty_orbital": {"eV": 5.68, "percent_on_the_guest": 1}}}}}, "structure": {"host": {"relaxed_in": "r²SCAN", "relaxed_by": "our DFT code", "cell": {"a": 6.133, "c": 8.615}, "sites": [["Zn", "4a", 0, 0.225, 0], ["Zn", "4c", 0.2538, 0.2538, 0.375], ["Sn", "4b", 0.5, 0.2339, 0], ["O", "8d", 0.0103, 0.2554, 0.7561], ["O", "8d", 0.2574, 0.4776, 0.9901]], "starting_structure": "a calculated one from the Alexandria database"}, "defect_in_r²SCAN": {"supercell_vectors_Å": [[6.133, 6.133, -8.615], [6.133, -6.133, -8.615], [-6.133, 6.133, -8.615]], "the_16_nearest_atoms_from_the_guest_by_charge_Å": {"+2": [["O", -0.01, -1.69, 1.18], ["O", -1.68, 0.0, -1.19], ["O", 1.7, 0.0, -1.2], ["O", -0.01, 1.72, 1.19], ["O", 2.96, 1.64, 0.97], ["O", 2.97, -1.6, 1.02], ["O", 1.63, 2.97, -0.99], ["O", -1.6, 2.98, -1.03], ["O", -1.47, 0.03, 3.24], ["O", 1.36, 0.04, 3.3], ["O", 0.02, -1.47, -3.26], ["O", 0.04, 1.36, -3.32], ["Zn", -3.02, -1.6, -1.11], ["Zn", -1.6, -3.02, 1.1], ["Sn", 1.57, -3.06, 1.1], ["Sn", -3.06, 1.57, -1.11]], "+1": [["O", 0.0, -1.75, 1.24], ["O", -1.74, 0.0, -1.26], ["O", 0.0, 1.81, 1.23], ["O", 1.8, -0.01, -1.25], ["O", 2.99, -1.6, 1.03], ["O", 2.98, 1.65, 0.97], ["O", -1.6, 2.99, -1.04], ["O", 1.66, 2.99, -0.99], ["O", -1.46, 0.05, 3.26], ["Zn", -1.58, -3.01, 1.1], ["Zn", -3.01, -1.58, -1.11], ["O", 1.38, 0.06, 3.31], ["O", 0.05, -1.46, -3.27], ["O", 0.07, 1.38, -3.32], ["Sn", -3.06, 1.56, -1.12], ["Sn", 1.57, -3.06, 1.1]], "0": [["O", 0.0, -1.82, 1.32], ["O", -1.83, -0.01, -1.31], ["O", -0.01, 1.89, 1.29], ["O", 1.9, -0.01, -1.29], ["O", -1.61, 3.0, -1.04], ["O", 3.01, -1.61, 1.04], ["Zn", -1.57, -3.0, 1.11], ["O", 1.67, 3.0, -0.98], ["Zn", -3.01, -1.58, -1.11], ["O", 3.0, 1.67, 0.98], ["O", 0.06, -1.46, -3.28], ["O", -1.46, 0.06, 3.28], ["O", 0.08, 1.38, -3.32], ["O", 1.39, 0.07, 3.32], ["Sn", 1.56, -3.06, 1.12], ["Sn", -3.06, 1.55, -1.13]]}}}, "notes": {"on all the methods": ["Charges from +2 to 0 were calculated, in a supercell of 112 atoms whose images lie 12.2 Å apart. There, at one mean-value k-point, away from Γ, VASP relaxed 35 defect structures with PBEsol, and then, with r²SCAN, the best at each charge that the defect held. A relaxation stops, often at its first step in the second functional, once it is predicted to gain under 4 meV more in the first or 8 meV in the second (16 after its first step), and that gain is counted. One that runs out of steps may have up to 50 meV left. The size correction (after Kumagai and Oba) uses a static permittivity of 10.9. Of the structures in PBEsol, 12 began from random distortions on the reported site, at charges of +2, +1 and 0. Where PBEsol left other forms near the best there, the lowest few were relaxed in r²SCAN too. That stage found no clearly lower state that is counted. Each of two sites of Zn had its own search through the charges. The numbers here are for the site Zn2, on which the defect costs least in r²SCAN, to within 0.05 eV, at a charge of 0.", "Spin–orbit coupling is left out, and could move a level in the 6p shell of Pb by half an eV or more, though hardly one in its 6s shell. No run was made at a negative charge, since the search stops where PBEsol shows no level of the defect's own for more electrons, so such a state isn't ruled out.", "The levels on the other site are only for information, and are from r²SCAN's energies in the first supercell, counted from HSE06's valence-band top. On Zn1 it costs 0.02 eV less in mid-gap, and has (+2/+1) at 2.31 eV; (+1/0) at 2.37 eV.", "Only the nearest neighbours are listed, so longer bonds may be left out.", "An element's sites are numbered in the order in which the structure lists them.", "Every value leaves out spin–orbit coupling, which in r²SCAN hardly changes the host's gap.", "The host was relaxed with its symmetry kept. On a coarser k-mesh that both codes took, VASP's gap with the supercell's PAW files differs from our DFT code's in HSE06 by −0.052 eV (−1.6%), and in DD-RSH-CAM by −0.070 eV (−1.5%). The conduction-band bottom is set by our DFT code's gap, so depths below it from VASP's cells would change by as much against VASP's own.", "DD-RSH-CAM's share of exact exchange comes from the electronic permittivity in r²SCAN, and wasn't made self-consistent. Fitted to the screening in the random-phase approximation on r²SCAN's bands, its inverse range is 1.46 Å⁻¹.", "The search can still miss a lower structure. In 91 settled defects of a random sample, twelve further random starting structures at each charge that they held lowered the least energy at some Fermi level by over 0.1 eV in 11, in r²SCAN's first supercell. The median of those falls was 0.4 eV (17% of the gap), and the largest 1.9 eV. Counting unstable charges too, 27 of 424 states fell by over 0.1 eV. This record's values include no such further random structures.", "To scale any error here, 0.1 eV is 3.1% of this crystal's gap in HSE06. The tests and other runs of ours that the methods' notes cite mostly used earlier builds of the programs."], "on r²SCAN": ["Aligned by the mean electrostatic potential, HSE06's valence-band top lies 0.96 eV below r²SCAN's, and its conduction-band bottom 0.30 eV above r²SCAN's, whose gap is 2.01 eV with the supercell's settings. Unless it is said below, a deep level stays put while those edges move, so its depth changes by that edge's shift.", "With r²SCAN, VASP also relaxed the states that are stable or nearly so in a larger supercell, of 280 atoms whose images lie 16.2 Å apart, and corrected them likewise. That changed their energies by −0.02 eV at +2, −0.05 eV at +1 and −0.13 eV at 0. The results include those changes, while the structures and the relaxation that follows a capture are the first cell's. Any other charge takes the change of the nearest one that was repeated. Counting from the valence-band top, the first cell alone gave (+2/+1) at 1.53 eV; (+1/0) at 2.03 eV.", "At a charge of +2, it has 4 O at 2.06 to 2.09 Å, where Zn had 4 O at 1.97 to 2.02 Å. At a charge of +1, with one unpaired electron and 82% of the atoms' spin on one Pb and four O, it has 4 O at 2.15 to 2.19 Å, where Zn had 4 O at 1.97 to 2.02 Å. At a charge of 0, it has 4 O at 2.24 to 2.29 Å, where Zn had 4 O at 1.97 to 2.02 Å.", "These energies put the crystal 7 meV per atom above its competing phases of other formulas, which is within the functional's error, so it is taken as level with them, which narrows the chemical potentials' range or fixes them.", "At a charge of +2 the defect can capture an electron from the conduction-band bottom, which frees 1.77 eV. The atoms then move, by 1.3 amu^½ Å in mass-weighted distance, and give 0.79 eV to phonons, so the emission peaks at 0.98 eV. Of that relaxation, 0.26 eV is the correction for the cell's size, mostly for the ions' polarisation beyond it. The motion and its forces are only those within the cell. By the forces that set off that motion, the phonons' mean energy is 68 meV, and so the Huang–Rhys factor is 12. That makes the band 0.54 eV wide at half its height in the cold, and 0.59 eV at 300 K. The two states' parabolas cross 0.31 eV up, which is the classical barrier to capture without light. Any error in HSE06's gap passes into these energies. Stiff modes rule the phonons' mean energy, so the Huang–Rhys factor is a lower bound. In our tests of an earlier version of this method in GaN, emission peaks were 0.15 to 0.9 eV too low, or 4 to 26% of its gap.", "O₂ is taken as no richer than at 1000 K and 1 bar, and all else is at 0 K. With the Fermi level less than 1.12 eV above the valence-band top its energy is below zero, so it would form until it had pushed the Fermi level back.", "HSE06 often makes so wide a gap too narrow, by a few tenths of an eV or, in the widest, by over 2 eV, so levels may lie further from one edge or both than is given, and one just inside the true gap may be missed. The edges' error also passes into the formation energies of charged states, and of those with a shallow or localised carrier.", "The chemical potentials rest on energies at 0 K in r²SCAN, by our DFT code, of the elements, the host and any competing phases, each relaxed within its symmetry and searched for lower magnetic states in small cells. Those phases were picked from lists of known and predicted crystals by earlier calculations and learned potentials' estimates, so one may have been missed. Unmeasured cells that seem to be only the host with a little of the guest weren't counted.", "The formation energy depends only on the difference between the two chemical potentials, and other pairs may give the same."], "on HSE06": ["Our DFT code then relaxed the perfect cell and three of the defect's structures in HSE06, on the same lattice. The perfect cell's atoms moved by up to 0.02 Å, which gained 0.13 eV, and the defect's structures were given the same moves beforehand. The valence-band top and the gap of 3.31 eV are HSE06's by our DFT code for the crystal's own cell, whose atoms were relaxed likewise, but on a k-mesh and with its symmetry kept. That widened the gap by 0.04 eV.", "At each structure's end our DFT code searched for a lower electronic state, with the net spin free. The atoms were held in that search, so it can miss a state that is lower only once they have moved. For the states that count it found none more than 0.03 eV lower.", "With r²SCAN, VASP also relaxed the states that are stable or nearly so in a larger supercell, of 280 atoms whose images lie 16.2 Å apart, and corrected them likewise. That changed their energies by −0.02 eV at +2, −0.05 eV at +1 and −0.13 eV at 0. HSE06 wasn't run in that cell, and its energies at those charges are given the same changes. Any other charge takes the change of the nearest one that was repeated.", "As the Fermi level rises through the gap, the defect's charge goes from +2 to +1, then 0. (+2/+1) lies 1.59 eV above the valence-band top and 1.72 eV below the conduction-band bottom. (+1/0) lies 1.90 eV above the valence-band top and 1.41 eV below the conduction-band bottom. No negative state was found to be stable in the gap.", "Counting from the valence-band top, the study from r²SCAN's energies, in HSE06's gap of 3.27 eV on r²SCAN's structure, has (+2/+1) at 1.50 eV; (+1/0) at 1.94 eV.", "At a charge of +2, it has 4 O at 2.05 Å, where Zn had 4 O at 1.98 to 2.02 Å. At a charge of +1, with one unpaired electron and 82% of the atoms' spin on one Pb and four O, it has 4 O at 2.14 to 2.17 Å, where Zn had 4 O at 1.98 to 2.02 Å. At a charge of 0, it has 4 O at 2.24 to 2.28 Å, where Zn had 4 O at 1.98 to 2.02 Å.", "The defect's own relaxation in HSE06 gained 0.05 eV at +2, 0.03 eV at +1 and 0.02 eV at 0.", "At a charge of +2 the defect can capture an electron from the conduction-band bottom, which frees 1.72 eV. The atoms then move, by 1.2 amu^½ Å in mass-weighted distance, and give 0.91 eV to phonons, so the emission peaks at 0.81 eV. Of that relaxation, 0.27 eV is the correction for the cell's size, mostly for the ions' polarisation beyond it. The motion and its forces are only those within the cell. By the forces that set off that motion, the phonons' mean energy is 71 meV, and so the Huang–Rhys factor is 13. That makes the band 0.60 eV wide at half its height in the cold, and 0.64 eV at 300 K. The two states' parabolas cross 0.18 eV up, which is the classical barrier to capture without light. Any error in HSE06's gap passes into these energies. Stiff modes rule the phonons' mean energy, so the Huang–Rhys factor is a lower bound. This hybrid's light, as it's calculated here, wasn't checked against measurement.", "HSE06 often makes so wide a gap too narrow, by a few tenths of an eV or, in the widest, by over 2 eV, so levels may lie further from one edge or both than is given, and one just inside the true gap may be missed."], "on DD-RSH-CAM": ["Our DFT code then relaxed the perfect cell and three of the defect's structures in DD-RSH-CAM, on the same lattice. The perfect cell's atoms moved by up to 0.04 Å, which gained 0.55 eV, and the defect's structures were given the same moves beforehand. The valence-band top and the gap of 4.78 eV are DD-RSH-CAM's by our DFT code for the crystal's own cell, whose atoms were relaxed likewise, but on a k-mesh and with its symmetry kept. That widened the gap by 0.08 eV. DD-RSH-CAM's share of exact exchange falls from 100% at short range to 24% at long range, which is the inverse of the crystal's electronic permittivity, and is half way between at 0.3 Å.", "At each structure's end our DFT code searched for a lower electronic state, with the net spin free. The atoms were held in that search, so it can miss a state that is lower only once they have moved. For the states that count it found none more than 0.03 eV lower.", "With r²SCAN, VASP also relaxed the states that are stable or nearly so in a larger supercell, of 280 atoms whose images lie 16.2 Å apart, and corrected them likewise. That changed their energies by −0.02 eV at +2, −0.05 eV at +1 and −0.13 eV at 0. DD-RSH-CAM wasn't run in that cell, and its energies at those charges are given the same changes. Any other charge takes the change of the nearest one that was repeated.", "As the Fermi level rises through the gap, the defect's charge goes from +2 to +1, then 0. (+2/+1) lies 2.67 eV above the valence-band top and 2.11 eV below the conduction-band bottom. (+1/0) lies 2.96 eV above the valence-band top and 1.82 eV below the conduction-band bottom. No negative state was found to be stable in the gap.", "Counting from the valence-band top, the study from r²SCAN's energies, in HSE06's gap of 3.3 eV, has (+2/+1) at 1.50 eV; (+1/0) at 1.94 eV. That puts (+2/+1) 1.77 eV and (+1/0) 1.33 eV below HSE06's conduction-band bottom.", "At a charge of +2, it has 4 O at 2.02 to 2.05 Å, where Zn had 4 O at 1.99 to 2.04 Å. At a charge of +1, with one unpaired electron and 87% of the atoms' spin on one Pb and four O, it has 4 O at 2.14 to 2.18 Å, where Zn had 4 O at 1.99 to 2.04 Å. At a charge of 0, it has 4 O at 2.24 to 2.29 Å, where Zn had 4 O at 1.99 to 2.04 Å.", "The defect's own relaxation in DD-RSH-CAM gained 0.14 eV at +2, 0.05 eV at +1 and 0.03 eV at 0.", "At a charge of +1 the defect can capture a hole from the valence-band top, which frees 2.67 eV. The atoms then move, by 1.4 amu^½ Å in mass-weighted distance, and give 1.11 eV to phonons, so the emission peaks at 1.56 eV. Of that relaxation, 0.30 eV is the correction for the cell's size, mostly for the ions' polarisation beyond it. The motion and its forces are only those within the cell. By the forces that set off that motion, the phonons' mean energy is 71 meV, and so the Huang–Rhys factor is 16. That makes the band 0.66 eV wide at half its height in the cold, and 0.71 eV at 300 K. The two states' parabolas cross 0.55 eV up, which is the classical barrier to capture without light. Any error in DD-RSH-CAM's gap passes into these energies. Stiff modes rule the phonons' mean energy, so the Huang–Rhys factor is a lower bound. This hybrid's light, as it's calculated here, wasn't checked against measurement.", "In our tests on oxides of Zn, Cd or main-group metals, DD-RSH-CAM's gap was usually wider than the measured one, in nine of them by 0.7 eV on average. So this gap may be too wide, and levels may lie nearer one edge or both than is given."]}, "run_times": ["HSE06 single point, with a search for lower states, in our DFT code (112 atoms): 18 s on one H100.", "HSE06 relaxation, with a search for lower states, in our DFT code (112 atoms): 21 s on one H200.", "HSE06 band edges of the host in our DFT code (28 atoms): 30 s on 16 vCPUs (AMD EPYC).", "HSE06 relaxation of the host's own cell in our DFT code (28 atoms): 87 s on 8 vCPUs (AMD EPYC).", "HSE06 band edges of the host in our DFT code (28 atoms): 61 s on 8 vCPUs (AMD EPYC).", "HSE06 relaxation, with a search for lower states, in our DFT code, 3 runs (112 atoms): 603 to 1,896 s each on 16 vCPUs (AMD EPYC).", "DD-RSH-CAM single point, with a search for lower states, in our DFT code, 2 runs (112 atoms): 301 to 419 s each on 16 vCPUs (AMD EPYC).", "DD-RSH-CAM relaxation, with a search for lower states, in our DFT code, 4 runs (112 atoms): 544 to 3,489 s each on 16 vCPUs (AMD EPYC).", "DD-RSH-CAM band edges of the host in our DFT code (28 atoms): 41 s on 16 vCPUs (AMD EPYC).", "DD-RSH-CAM relaxation of the host's own cell in our DFT code (28 atoms): 169 s on 8 vCPUs (Intel Xeon).", "DD-RSH-CAM band edges of the host in our DFT code (28 atoms): 123 s on 8 vCPUs (AMD EPYC).", "HSE06 single point, with a search for lower states, in our DFT code (112 atoms): 865 s on 16 vCPUs (Intel Xeon).", "HSE06 single point of a reference in our DFT code, 2 runs (1 to 2 atoms): 18 to 28 s each on 8 vCPUs (AMD EPYC).", "r²SCAN single point, with a search for lower states, in our DFT code, 4 runs (112 atoms): 58 to 155 s each on 16 vCPUs (AMD EPYC, Intel Xeon).", "r²SCAN single point of a reference in our DFT code, 2 runs (1 to 2 atoms): 4 to 6 s each on 8 vCPUs (AMD EPYC).", "G₀W₀ of the host in our DFT code (28 atoms): 31 s on 16 vCPUs (AMD EPYC).", "G₀W₀ of a doped supercell in our DFT code, 2 runs (112 atoms): 421 to 434 s each on 16 vCPUs (Intel Xeon)."]}